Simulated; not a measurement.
{"formula": "Ba3MnNb2O9", "space_group": "P-3m1", "property": "Raman spectrum", "method": {"name": "harmonic modes at Γ, from force constants by displacements in r²SCAN+U, and Raman tensors by perturbation theory in PBEsol, with Placzek's formula for a powder's areas at 532 nm and 300 K, off resonance", "program": "The DFT code, with our own scripts for the modes, their symmetries and their areas", "known_error": "In our tests on 11 magnets with a gap, ten of them with a U, half of 62 measured Raman lines were met within 1.2%, and nine in ten within 3.8%."}, "notes": ["Strongest means of largest area. Widths aren't calculated, and a narrow line may stand taller.", "At third order the DFT code takes a magnet only in a GGA without a U, whose gap is usually far too narrow, and the response may then be several times too large. So the lines' areas, the permittivity and any longitudinal frequency are unsettled, and nothing that rests on them counts as a value.", "Only a few kinds of bond are examined in naming a mode's motion, so it may also stretch others.", "The magnetic order has less symmetry than the atoms, and the modes are averaged over its domains, so any splitting that it causes is left out.", "Scattering by magnons is left out.", "The remaining notes are on the crystal's structure and ground state.", "In our tests on oxides of divalent Mn or Ni, the gap in r²SCAN with a U was mostly too narrow, by up to 1.8 eV.", "r²SCAN+U can choose the wrong magnetic order, or give one to a crystal that really has none."], "caution": "Some of these results are doubtful; see the notes after them.", "structure": {"cell": {"a": 5.831, "c": 7.169}, "sites": [["Ba", "1a", 0, 0, 0], ["Ba", "2d", "1/3", "2/3", 0.3339], ["Mn", "1b", 0, 0, 0.5], ["Nb", "2d", "1/3", "2/3", 0.8252], ["O", "3e", 0.5, 0, 0], ["O", "6i", 0.1739, 0.8261, 0.6791]], "relaxed_in": "r²SCAN+U (U = 1.7 eV on Mn)", "starting_structure": "a measured one from the Crystallography Open Database"}, "values": {"lines_allowed_by_symmetry": 9, "strongest_line_cm-1": null, "strongest_line_percent_of_area": null, "strongest_line_efficiency_1e-9_per_cm_per_sr": null, "total_efficiency_1e-9_per_cm_per_sr": null, "lines": [{"frequency_cm-1": 95, "symmetry": "A1g", "area_percent_of_strongest": null, "kinetic_energy_and_motion": "Ba 95%"}, {"frequency_cm-1": 95, "symmetry": "Eg", "area_percent_of_strongest": null, "kinetic_energy_and_motion": "Ba 93%"}, {"frequency_cm-1": 150, "symmetry": "Eg", "area_percent_of_strongest": null, "kinetic_energy_and_motion": "O 76%, Nb 19%"}, {"frequency_cm-1": 260, "symmetry": "A1g", "area_percent_of_strongest": null, "kinetic_energy_and_motion": "Nb 74%, O 23%"}, {"frequency_cm-1": 283, "symmetry": "Eg", "area_percent_of_strongest": null, "kinetic_energy_and_motion": "Nb 53%, O 46%"}, {"frequency_cm-1": 361, "symmetry": "Eg", "area_percent_of_strongest": null, "kinetic_energy_and_motion": "O 86%"}, {"frequency_cm-1": 416, "symmetry": "A1g", "area_percent_of_strongest": null, "kinetic_energy_and_motion": "O 83%, Nb 16%"}, {"frequency_cm-1": 553, "symmetry": "Eg", "area_percent_of_strongest": null, "kinetic_energy_and_motion": "O 90%; stretches Nb–O"}, {"frequency_cm-1": 785, "symmetry": "A1g", "area_percent_of_strongest": null, "kinetic_energy_and_motion": "O 94%; stretches Nb–O"}], "optical_modes_by_where_symmetry_allows_them": {"Raman": "4A1g + 5Eg", "infrared": "7A2u + 9Eu", "neither Raman nor infrared": "2A1u + A2g"}, "mean_electronic_permittivity_in_PBEsol": null}, "ground_state": {"method": "r²SCAN+U", "program": "dft", "energy_above_hull_meV_per_atom": 0, "magnetic_order": "antiferromagnetic"}, "notes_on_the_results": {"notes": ["By the unsettled areas, the line of largest area, at 785 cm⁻¹ and of symmetry A1g, has an efficiency of 3914 × 10⁻⁹ per cm and steradian, and 83% of the area of all the lines. Together, they have 4742 × 10⁻⁹ per cm and steradian.", "In the vibration at 785 cm⁻¹, with the largest move of an atom taken as 0.1 Å, the first-order changes of length include −0.01 to +0.11 Å for Nb–O (1.92 to 2.10 Å long, and changing most at 1.92) and −0.10 Å for Mn–O (2.18 Å long).", "For the three strongest lines by the unsettled areas, the sites with at least 15% of the kinetic energy are: O2 (94%) in the A1g line at 785 cm⁻¹; O2 (90%) in the Eg line at 553 cm⁻¹; Ba2 (95%) in the A1g line at 95 cm⁻¹. An element's sites are numbered in the structure's order.", "With a least direct gap of only 0.88 eV in PBEsol, the Raman strengths are rough, and in our test a gap of 1.2 eV gave ZnO the wrong strongest line. They grow fast as a gap narrows, so any error in the gap shows in them, and a laser of 2.33 eV that is near the real gap, or above it, gives other strengths, by resonance.", "A separate calculation of its harmonic spectrum, by frozen waves, found no imaginary mode at its own wavevectors."]}, "run_times": {"this_property": ["r²SCAN+U finite-difference Γ-point phonons with their ground state (30 atoms, 36 k-points, spin-polarised): 34 min on 16 vCPUs (AMD EPYC).", "PBEsol single point (30 atoms, 24 k-points, spin-polarised): 31 s on 4 vCPUs (AMD EPYC).", "PBEsol single point (30 atoms, 90 k-points, spin-polarised): 14 s on 16 vCPUs (AMD EPYC).", "PBEsol DFPT Raman tensors and χ⁽²⁾ with their ground state (30 atoms, 48 k-points, 144-point k-mesh for the field's response in a reduced basis, spin-polarised): 53 min on 32 vCPUs (AMD EPYC).", "PBEsol single point with band energies, 3 runs (30 atoms, 90 k-points, spin-polarised): from 24 s (bands at 20 k-points) to 47 s (bands at 118 k-points) on 16 vCPUs (AMD EPYC), summing to 1.7 min.", "Together these used 38 vCPU-hours."]}}